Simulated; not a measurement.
{"formula": "AcRuSiH", "space_group": "P4/nmm", "property": "relaxed structure and formation energy", "method": {"name": "r²SCAN", "program": "dft", "known_error": "On compounds other than oxides and halides in our tests, it missed measured formation enthalpies by 0.06 eV per atom and volumes by 1.6% on average."}, "notes": ["A learned potential took the relaxation's first steps, and DFT finished it. No distortion of lower symmetry was looked for, except any that an order of spins or orbitals brings, so the crystal may be unstable against one.", "The values with spin–orbit coupling rest on a further run, with no atom moved. All the others leave it out.", "The hull is built from a list of measured and predicted phases of these elements, in the same method. Most of those were relaxed by a learned potential and then loosely by DFT, which in a few left the potential's cell as it was.", "In our tests the cohesive energies of 22 transition metals missed by 0.4 eV per atom on average, and a compound carries its elements' errors in proportion.", "The states at the Fermi level are averaged over about 0.1 eV.", "The formation energy leaves out zero-point energy, which matters with so much hydrogen.", "The formation energy is relative to fcc Ac, hcp Ru, diamond Si and H₂ molecules.", "Our list of phases has no other structure of this formula, so none was compared.", "Actinium has no stable isotope, so this crystal is radioactive."], "values": {"formation_energy_eV_per_atom": -0.825, "energy_above_hull_meV_per_atom": 0, "cohesive_energy_eV_per_atom": 5.03, "band_gap_eV": 0.0, "states_at_fermi_level_per_eV_per_atom": 0.26, "unenhanced_sommerfeld_coefficient_mJ_per_K2_per_mol_of_atoms": 0.62, "density_g_per_cm3": 8.02, "volume_Å3_per_atom": 18.48, "magnetic_order": "none", "formation_energy_with_spin_orbit_eV_per_atom": -0.825, "band_gap_with_spin_orbit_eV": 0.0, "states_at_fermi_level_with_spin_orbit_per_eV_per_atom": 0.28, "dimensions_of_bonding": 3, "is_polar": false, "nearest_neighbours_Å": {"Ru–Si": 2.38, "Ac–H": 2.58}, "neighbours": {"Ac": "4 H at 2.58 Å, 4 Ru at 3.37 Å, 5 Si (4 at 3.39 and 1 at 3.66 Å) and 8 Ac (4 at 4.19 and 4 at 4.27 Å)", "Ru": "4 Si at 2.38 Å, 4 Ru at 3.02 Å and 4 Ac at 3.37 Å", "Si": "4 Ru at 2.38 Å and 4 Ac at 3.39 Å [1 more Ac at 3.66 Å]", "H": "4 Ac at 2.58 Å [HAc₄ tetrahedron]"}, "shortest_distances_of_other_pairs_Å": {"Si–Si": 3.68}, "lowest_mixture_of_other_formulas": [{"formula": "AcRu2Si2", "space_group": "I4/mmm", "share_of_atoms": 0.625, "formation_energy_eV_per_atom": -0.892, "structure_is_by_analogy": true}, {"formula": "AcH2", "space_group": "Fm-3m", "share_of_atoms": 0.375, "formation_energy_eV_per_atom": -0.688, "structure_is_from": "the Materials Project"}], "energy_above_that_mixture_meV_per_atom": -9}, "structure": {"origin_choice": 2, "cell": {"a": 4.266, "c": 8.123}, "sites": [["Ac", "2c", 0.25, 0.25, 0.3209], ["Ru", "2a", 0.75, 0.25, 0], ["Si", "2c", 0.25, 0.25, 0.8705], ["H", "2b", 0.75, 0.25, 0.5]], "relaxed_in": "r²SCAN", "before_relaxation": {"source": "a calculated one from the Alexandria database", "space_group": "P4/nmm", "origin_choice": 2, "cell": {"a": 4.279, "c": 8.028}, "sites": [["Ac", "2c", 0.25, 0.25, 0.3228], ["Ru", "2a", 0.75, 0.25, 0], ["Si", "2c", 0.25, 0.25, 0.8653], ["H", "2b", 0.75, 0.25, 0.5]]}}, "notes_on_the_results": {"notes": ["Through its 4 H, Ac shares edges with 4 Ac, and corners with 4 Ac (Ac–H–Ac 111°). That count leaves out Ru and Si.", "The relaxed crystal is itself among the listed phases, one built by analogy with a form of CeRuSiH.", "No lower state came from starting with parallel or opposed spins.", "Its electrons could fill whole bands, but these overlap the next by at least 0.82 eV."]}, "run_times": {"relaxation_and_ground_state": ["The learned potential PET-MAD, first guess at the structure, which DFT may not use (8 atoms): 14 s on 4 vCPUs (AMD EPYC).", "r²SCAN single point, 9 runs: from 9 s (8 atoms, 192 k-points, light settings) to 1.8 min (16 atoms, 128 k-points, spin-polarised, light settings) on 4 vCPUs (Intel Xeon), summing to 5.5 min.", "r²SCAN single point, 2 runs (16 atoms, 128 k-points, spin-polarised, light settings): 17 to 31 s each on 16 vCPUs (Intel Xeon).", "r²SCAN relaxation (8 atoms, 294 k-points, 8 steps): 87 s on 4 vCPUs (Intel Xeon).", "r²SCAN single point with band energies (8 atoms, 294 k-points, bands at 158 k-points): 34 s on 4 vCPUs (Intel Xeon).", "r²SCAN single point with density of states (8 atoms, 128 k-points, 1,024-point k-mesh for the density of states): 24 s on 4 vCPUs (Intel Xeon).", "r²SCAN+SOC single point with density of states (8 atoms, 128 k-points, 1,024-point k-mesh for the density of states): 72 s on 16 vCPUs (Intel Xeon).", "Together these used 65 vCPU-minutes."]}}